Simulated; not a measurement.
{"formula": "MnCuGa", "space_group": "P6_3/mmc", "property": "plasma frequency and Fermi velocity", "method": {"name": "r²SCAN", "program": "The DFT code and BoltzTraP2 26.3.1", "known_error": "In our tests on 28 metals, its plasma frequencies missed the measured ones by 13% in the median and were mostly too high, most of all in the magnets Fe and FeSn, at 1.7 and 2.6 times the measured."}, "notes": ["BoltzTraP2 interpolated the bands from 1386 irreducible k-points. The sums over the Fermi surface are at 300 K, without spin–orbit coupling, averaged over magnetic domains. The plasma frequency is Drude's, unscreened. All electrons are taken to have one mean free path λ, which isn't calculated. Correlations that make electrons heavier are left out.", "These are the figures of the magnetic order that is given, and can change much with that order.", "The remaining notes are on the crystal's structure and ground state.", "r²SCAN can give a metal moments that are too large, or that the real one lacks, and can choose the wrong order.", "r²SCAN's large moments on Mn made several metals' volumes over 5% too large in our tests."], "values": {"plasma_frequency_eV": 3.84, "rms_fermi_velocity_1e5_m_per_s": 5.32, "resistivity_times_mean_free_path_1e-16_ohm_m2": 18.8, "lowest_plasma_frequency_eV": 3.48, "highest_plasma_frequency_eV": 4.48, "resistivity_times_mean_free_path_along_best_axis_1e-16_ohm_m2": 14.1, "resistivity_times_mean_free_path_along_worst_axis_1e-16_ohm_m2": 22.6}, "structure": {"cell": {"a": 4.164, "c": 5.498}, "sites": [["Mn", "2a", 0, 0, 0], ["Cu", "2c", "1/3", "2/3", 0.25], ["Ga", "2d", "1/3", "2/3", 0.75]], "relaxed_in": "r²SCAN", "starting_structure": "a calculated one from the Alexandria database"}, "ground_state": {"method": "r²SCAN", "program": "dft", "energy_above_hull_meV_per_atom": 0, "magnetic_order": "antiferromagnetic"}, "notes_on_the_results": {"notes": ["The plasma frequency is 3.48 eV in the ab plane and 4.48 along c, with a root mean square of 3.84. On their own k-mesh, these sums have 0.27 states per eV and atom at the Fermi level.", "The resistivity times λ is 22.6 × 10⁻¹⁶ Ω m² in the ab plane and 14.1 along c, with a harmonic mean of 18.8."]}, "run_times": {"this_property": ["r²SCAN single point with band energies, 10 runs (12 atoms, 540 k-points, spin-polarised): from 20 s (bands at 90 k-points) to 48 s (bands at 320 k-points) on 16 vCPUs (AMD EPYC), summing to 5.9 min.", "BoltzTraP2, band interpolation and Boltzmann transport, 4 runs (12 atoms, 16 bands): from 7 s (90 irreducible k-points) to 17 s (1,386 irreducible k-points) on 4 vCPUs (Intel Xeon), summing to 43 s.", "Together these used 98 vCPU-minutes."]}}